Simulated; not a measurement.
{"formula": "CrMn2Fe4", "space_group": "P1", "property": "relaxed structure and formation energy", "method": {"name": "r²SCAN", "program": "dft", "known_error": "On magnetic metals in our tests, it missed measured formation enthalpies by 0.08 eV per atom and volumes by 2% on average. Its competing phases and elements may have used any of our builds. Put on one zero, their energies agreed within 0.13 meV per atom in nine of ten, but about one magnetic run in fifty ended in another state."}, "notes": ["A learned potential took the relaxation's first steps, and DFT finished it. No distortion of lower symmetry was looked for, except any that an order of spins or orbitals brings, so the crystal may be unstable against one.", "The hull is built from a list of measured and predicted phases of these elements, in the same method. Most of those were relaxed by a learned potential and then loosely by DFT, which in a few left the potential's cell as it was.", "In our tests the cohesive energies of 22 transition metals missed by 0.4 eV per atom on average, and a compound carries its elements' errors in proportion.", "The states at the Fermi level are averaged over about 0.1 eV.", "A label such as Cr1 counts that element's sites, in the structure's order.", "Our list of phases has no other structure of this formula, so none was compared.", "r²SCAN puts the magnetic metals Cr, Fe and Co too low in energy beside many of their compounds, so one that has been made can seem unstable, most of all where that element is among its competing phases. In our tests, the formation energies of CoSb, Co₂P, Zr₂Co, HfCo₂, FeGe, FeSi and Cr₃Si lay about 0.1 to 0.2 eV per atom above measured ones, but those of Pt's alloys with Cr or Fe (CrPt₃, FePt, FePt₃ and Fe₃Pt) lay about as far below.", "r²SCAN can give a metal moments that are too large, or that the real one lacks, and can choose the wrong order."], "caution": "Some of these results are doubtful; see the notes after them.", "values": {"formation_energy_eV_per_atom": 0.085, "energy_above_hull_meV_per_atom": 85, "cohesive_energy_eV_per_atom": 4.0, "band_gap_eV": 0.0, "states_at_fermi_level_per_eV_per_atom": 0.54, "unenhanced_sommerfeld_coefficient_mJ_per_K2_per_mol_of_atoms": 1.28, "density_g_per_cm3": 7.36, "volume_Å3_per_atom": 12.43, "magnetic_order": "ferrimagnetic", "kind_of_order_is_decided_in_this_method": true, "net_moment_μB_per_formula_unit": 13.51, "dimensions_of_bonding": 3, "is_polar": true, "nearest_neighbours_Å": {"Fe–Fe": 2.4, "Cr–Mn": 2.47, "Cr–Fe": 2.5}, "neighbours": {"Cr1": "11 Fe at 2.50 to 2.98 Å and 3 Mn (1 at 2.53, 1 at 2.54 and 1 at 2.55 Å)", "Cr2": "5 Mn (4 at 2.47 to 2.52 and 1 at 2.96 Å) and 9 Fe at 2.51 to 3.03 Å", "Mn1 and Mn3": "2 Cr at 2.51 to 2.55 Å, 9 Fe at 2.51 to 2.97 Å and 3 Mn at 2.59 to 2.96 Å", "Mn2": "1 Cr at 2.47 Å, 8 Fe at 2.48 to 2.97 Å and 4 Mn (1 at 2.59, 2 at 2.60 and 1 at 2.83 Å)", "Mn4": "3 Cr (1 at 2.52, 1 at 2.53 and 1 at 2.96 Å), 7 Fe at 2.55 to 2.89 Å and 4 Mn at 2.60 to 2.96 Å", "Fe1": "7 Fe at 2.43 to 2.88 Å, 2 Cr at 2.55 and 2.56 Å and 4 Mn at 2.56 to 2.97 Å", "Fe2": "4 Fe at 2.40 to 2.51 Å, 5 Mn at 2.48 to 2.86 Å and 3 Cr (1 at 2.84, 1 at 2.91 and 1 at 2.98 Å) [1 more Fe at 2.97 Å]", "Fe3": "7 Fe (4 at 2.47 to 2.52 and 3 at 2.88 to 2.93 Å), 3 Cr (1 at 2.51, 1 at 2.52 and 1 at 2.98 Å) and 4 Mn at 2.56 to 2.92 Å", "Fe4": "8 Fe (4 at 2.42 to 2.55 and 4 at 2.89 to 3.01 Å), 2 Cr at 2.50 and 2.53 Å and 4 Mn (2 at 2.56 to 2.57 and 2 at 2.88 to 2.95 Å)", "Fe5": "7 Fe (5 at 2.48 to 2.56 and 2 at 2.88 to 2.94 Å), 4 Mn at 2.51 to 2.96 Å and 3 Cr (1 at 2.52, 1 at 2.93 and 1 at 2.96 Å)", "Fe6": "10 Fe (5 at 2.42 to 2.51 and 5 at 2.88 to 3.00 Å), 1 Cr at 2.50 Å and 3 Mn (1 at 2.52, 1 at 2.56 and 1 at 2.86 Å)", "Fe7": "5 Fe at 2.40 to 2.85 Å, 5 Mn at 2.54 to 2.97 Å and 2 Cr at 2.55 and 2.86 Å", "Fe8": "7 Fe (5 at 2.43 to 2.55 and 2 at 2.90 to 2.96 Å), 4 Mn at 2.51 to 2.84 Å and 3 Cr (1 at 2.89, 1 at 2.93 and 1 at 2.97 Å)"}, "lowest_mixture_of_other_formulas": [{"formula": "Fe", "share_of_atoms": 0.571}, {"formula": "Mn", "share_of_atoms": 0.286}, {"formula": "Cr", "share_of_atoms": 0.143}], "energy_above_that_mixture_meV_per_atom": 85}, "structure": {"cell": {"a": 4.898, "b": 5.816, "c": 7.104, "alpha": 65.94, "beta": 75.44, "gamma": 72.09}, "sites": [["Cr", "1a", 0, 0, 0], ["Cr", "1a", 0.2855, 0.6443, 0.5715], ["Mn", "1a", 0.1396, 0.5696, 0.2906], ["Mn", "1a", 0.6922, 0.364, 0.4232], ["Mn", "1a", 0.8534, -0.0767, 0.7142], ["Mn", "1a", 0.8628, 0.431, 0.7115], ["Fe", "1a", 0.1454, 0.0818, 0.2845], ["Fe", "1a", 0.2983, 0.127, 0.5745], ["Fe", "1a", 0.4206, 0.2157, 0.8579], ["Fe", "1a", 0.4211, 0.7088, 0.8648], ["Fe", "1a", 0.574, 0.7926, 0.134], ["Fe", "1a", 0.5699, 0.2903, 0.131], ["Fe", "1a", 0.7023, 0.8748, 0.4177], ["Fe", "1a", 0.9936, 0.4928, 1.0103]], "relaxed_in": "r²SCAN", "before_relaxation": {"source": "a calculated one from the Alexandria database", "space_group": "P1", "cell": {"a": 4.675, "b": 5.848, "c": 6.339, "alpha": 64.81, "beta": 71.29, "gamma": 76.42}, "sites": [["Cr", "1a", 0, 0, 0], ["Cr", "1a", 0.1903, 0.7694, 0.5449], ["Mn", "1a", 0.1387, 0.5668, 0.2821], ["Mn", "1a", 0.6223, 0.4835, 0.3975], ["Mn", "1a", 0.7458, 0.0479, 0.6862], ["Mn", "1a", 0.8513, 0.4299, 0.7119], ["Fe", "1a", 0.0478, 0.1984, 0.2549], ["Fe", "1a", 0.2839, 0.1507, 0.5674], ["Fe", "1a", 0.3336, 0.3365, 0.8302], ["Fe", "1a", 0.4282, 0.7164, 0.8553], ["Fe", "1a", 0.4741, 0.9116, 0.1112], ["Fe", "1a", 0.567, 0.2853, 0.1399], ["Fe", "1a", 0.7096, 0.8592, 0.4269], ["Fe", "1a", 0.8983, 0.6213, 0.9695]]}}, "notes_on_the_results": {"notes": ["The crystal's relaxation moved far from the starting structure.", "The formation energy is relative to antiferromagnetic bcc Cr, antiferromagnetic δ-Mn (lower in r²SCAN than its usual form) and ferromagnetic bcc Fe."]}, "run_times": {"relaxation_and_ground_state": ["The learned potential PET-OMat, first guess at the structure, which DFT may not use (14 atoms): 10 s on 4 vCPUs (AMD EPYC).", "r²SCAN single point (14 atoms, 72 k-points, spin-polarised): 7.0 min on 4 vCPUs (Intel Xeon).", "r²SCAN single point (14 atoms, 240 k-points, spin-polarised, light settings): 9.9 min on 32 vCPUs (Intel Xeon).", "r²SCAN relaxation, 3 runs (14 atoms, spin-polarised): from 1.8 min (288 k-points, 11 steps) to 2.7 min (240 k-points, 9 steps) on 16 vCPUs, summing to 7.2 min.", "r²SCAN single point, 54 runs (spin-polarised): from 33 s (14 atoms, 192 k-points, light settings) to 3.1 min (14 atoms, 240 k-points, light settings) on 16 vCPUs (Intel Xeon), summing to 66 min.", "r²SCAN single point with band energies, 3 runs (14 atoms, 540 k-points, spin-polarised): from 2.7 min (bands at 232 k-points) to 3.6 min (bands at 231 k-points) on 16 vCPUs (Intel Xeon), summing to 9.1 min.", "Together these used 28 vCPU-hours."]}}